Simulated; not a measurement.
{"formula": "La3Ga5ZrO14", "space_group": "P321", "property": "Bader charges", "method": {"name": "r²SCAN, with Bader's analysis of the density", "program": "our DFT code", "known_error": "In our tests on over 100 crystals, our DFT code's and VASP's mean charges of an element differed by 0.01 e in the median, and by about 0.3 e at most, in perchlorates, where our DFT code's match a calculation with all the electrons."}, "notes": ["Sites are numbered by element in the order of the structure's list, and are given only where an element's atoms differ by 0.05 e or more.", "A Bader charge is not an oxidation state: in a salt it's usually smaller, and in an alloy it also counts how the atoms share the space.", "Our own script averages the atoms' charges, and gives any maximum of the density on a bond between two like atoms of a non-metal or metalloid to those atoms.", "The remaining notes are on the crystal's structure and ground state.", "The gap in r²SCAN is typically 20 to 30% too narrow, by our tests."], "structure": {"cell": {"a": 8.301, "c": 5.168}, "sites": [["La", "3e", 0.4267, 0, 0], ["Ga", "2d", "1/3", "2/3", 0.469], ["Ga", "3f", 0.7529, 0, 0.5], ["Zr", "1a", 0, 0, 0], ["O", "2d", "1/3", "2/3", 0.818], ["O", "6g", 0.083, 0.2295, 0.7551], ["O", "6g", 0.1467, 0.6875, 0.3032]], "relaxed_in": "r²SCAN", "starting_structure": "a calculated one from the Materials Project"}, "values": {"mean_charges_e": {"La": 2.24, "Ga": 1.92, "Zr": 2.66, "O": -1.36}, "charges_of_unlike_sites_e": {"Ga1": 1.87, "Ga2": 1.95}, "mean_basin_volumes_Å3": {"La": 18.9, "Ga": 8.4, "Zr": 10.0, "O": 14.3}}, "ground_state": {"method": "r²SCAN", "program": "our DFT code", "energy_above_hull_meV_per_atom": 4, "magnetic_order": "none"}, "run_times": {"this_property": ["Our DFT code, r²SCAN single point with Bader charges (23 atoms, 175 k-points): 50 s on 4 vCPUs (AMD EPYC)."]}}